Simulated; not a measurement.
{"formula": "Sc7C2Bi3", "space_group": "Cmmm", "property": "plasma frequency and Fermi velocity", "method": {"name": "r²SCAN", "program": "The DFT code and BoltzTraP2 26.3.1", "known_error": "In our tests on 28 metals, its plasma frequencies missed the measured ones by 13% in the median and were mostly too high, most of all in the magnets Fe and FeSn, at 1.7 and 2.6 times the measured."}, "notes": ["BoltzTraP2 interpolated the bands from 1443 irreducible k-points. The sums over the Fermi surface are at 300 K, without spin–orbit coupling. The plasma frequency is Drude's, unscreened. All electrons are taken to have one mean free path λ, which isn't calculated. Correlations that make electrons heavier are left out.", "These are the figures of the magnetic order that is given, and can change much with that order.", "The remaining notes are on the crystal's structure and ground state.", "r²SCAN can give a metal moments that are too large, or that the real one lacks, and can choose the wrong order."], "values": {"plasma_frequency_eV": 2.41, "rms_fermi_velocity_1e5_m_per_s": 3.19, "resistivity_times_mean_free_path_1e-16_ohm_m2": 27.9, "lowest_plasma_frequency_eV": 0.99, "highest_plasma_frequency_eV": 2.98, "resistivity_times_mean_free_path_along_best_axis_1e-16_ohm_m2": 17.9, "resistivity_times_mean_free_path_along_worst_axis_1e-16_ohm_m2": 147}, "structure": {"cell": {"a": 4.541, "b": 23.884, "c": 4.5}, "sites": [["Sc", "2a", 0, 0, 0], ["Sc", "4i", 0, 0.1938, 0], ["Sc", "4i", 0, 0.4048, 0], ["Sc", "4j", 0, 0.096, 0.5], ["C", "4i", 0, 0.0958, 0], ["Bi", "2c", 0.5, 0, 0.5], ["Bi", "4j", 0, 0.3126, 0.5]], "relaxed_in": "r²SCAN", "starting_structure": "a calculated one from the Alexandria database"}, "ground_state": {"method": "r²SCAN", "program": "dft", "energy_above_hull_meV_per_atom": 47, "magnetic_order": "antiferromagnetic"}, "notes_on_the_results": {"notes": ["The plasma frequency is 2.98 eV along c, 2.75 along a and 0.99 along b, with a root mean square of 2.41. On their own k-mesh, these sums have 0.45 states per eV and atom at the Fermi level.", "The resistivity times λ is 17.9 × 10⁻¹⁶ Ω m² along c, 22.2 along a and 147 along b, with a harmonic mean of 27.9."]}, "run_times": {"this_property": ["r²SCAN single point with band energies, 12 runs (24 atoms, 216 k-points, spin-polarised): from 89 s (bands at 45 k-points) to 4.2 min (bands at 320 k-points) on 16 vCPUs (AMD EPYC), summing to 35 min.", "BoltzTraP2, band interpolation and Boltzmann transport, 5 runs (24 atoms, 30 bands): from 4 s (45 irreducible k-points) to 20 s (1,443 irreducible k-points) on 4 vCPUs (AMD EPYC), summing to 41 s.", "Together these used 9.5 vCPU-hours."]}}